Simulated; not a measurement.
{"formula": "NaPb", "space_group": "I4_1/acd", "property": "relaxed structure and formation energy", "method": {"name": "r²SCAN", "program": "our DFT code", "known_error": "On alloys and other crystals with few anions or none in our tests, it missed measured formation enthalpies by 0.05 eV per atom and volumes by 1.5% on average. Its competing phases and elements may have used any of our builds. Put on one zero, their energies agreed within 0.13 meV per atom in nine of ten, but about one magnetic run in fifty ended in another state."}, "notes": ["A learned potential took the relaxation's first steps, and DFT finished it. No distortion of lower symmetry was looked for, except any that an order of spins or orbitals brings, so the crystal may be unstable against one.", "The values with spin–orbit coupling rest on a further run, with no atom moved. All the others leave it out. In our tests on six compounds, our DFT code and VASP differed by 0.01 eV per atom on average in the coupling's effect on the formation energy.", "The hull is built from a list of measured and predicted phases of these elements, in the same method. Most of those were relaxed by a learned potential and then loosely by DFT, which in a few left the potential's cell as it was.", "Without spin–orbit coupling, which lowers free atoms of Tl, Pb, Bi and Po, the cohesive energy is too high.", "A label such as Na1 counts that element's sites, in the structure's order.", "The formation energy is relative to bcc Na and fcc Pb.", "Without spin–orbit coupling, the gap in r²SCAN of a compound of Pb, Bi or Po can be far wider than the real one, as it is in PbTe and Bi₂Te₃."], "caution": "Some of these results are doubtful; see the notes after them.", "values": {"formation_energy_eV_per_atom": -0.274, "energy_above_hull_meV_per_atom": 0, "cohesive_energy_eV_per_atom": 2.22, "band_gap_eV": 0.29, "gap_is_direct": false, "least_direct_gap_eV": 0.35, "density_g_per_cm3": 6.11, "volume_Å3_per_atom": 31.26, "magnetic_order": "none", "formation_energy_with_spin_orbit_eV_per_atom": -0.298, "band_gap_with_spin_orbit_eV": 0.35, "least_direct_gap_with_spin_orbit_eV": 0.4, "dimensions_of_bonding": 3, "is_polar": false, "nearest_neighbours_Å": {"Pb–Pb": 3.14, "Na–Pb": 3.39}, "neighbours": {"Na1": "8 Pb at 3.43 to 3.62 Å and 4 Na (2 at 3.66 and 2 at 3.73 Å)", "Na2": "6 Pb (4 at 3.39 and 2 at 3.49 Å) and 5 Na (2 at 3.66, 2 at 3.73 and 1 at 3.84 Å)", "Pb": "4 Pb (1 at 3.14, 2 at 3.16 and 1 at 3.67 Å) and 7 Na at 3.39 to 3.62 Å"}, "lowest_mixture_of_other_formulas": [{"formula": "Na4Pb5", "space_group": "C2/m", "share_of_atoms": 0.776, "formation_energy_eV_per_atom": -0.208, "structure_is_from": "Alexandria"}, {"formula": "Na9Pb4", "space_group": "P6_3/mmc", "share_of_atoms": 0.224, "formation_energy_eV_per_atom": -0.243, "structure_is_by_analogy": true}], "energy_above_that_mixture_meV_per_atom": -58}, "measured": ["Measured at an unlisted temperature: a = 10.580 Å and c = 17.746 Å (Marsh and Shoemaker, Acta Crystallographica 6, 197, 1953; COD 2310225). The relaxed volume is 0.7% larger. In the measured cell, the relaxed fractional coordinates put every atom within 0.09 Å of its measured place.", "Measured: formation enthalpy -45.9 kJ/mol (298 K).", "Measured: volume 31.04 Å³/atom (diffraction)."], "structure": {"origin_choice": 2, "cell": {"a": 10.589, "c": 17.844}, "sites": [["Na", "16e", 0.117, 0, 0.25], ["Na", "16f", 0.1283, 0.3783, 0.125], ["Pb", "32g", 0.0697, 0.1193, 0.4381]], "relaxed_in": "r²SCAN", "before_relaxation": {"source": "a measured one from the Crystallography Open Database", "space_group": "I4_1/acd", "origin_choice": 2, "cell": {"a": 10.58, "c": 17.746}, "sites": [["Na", "16e", 0.125, 0, 0.25], ["Na", "16f", 0.125, 0.375, 0.125], ["Pb", "32g", 0.0696, 0.1186, 0.4383]]}}, "notes_on_the_results": {"notes": ["With a gap as narrow as this crystal's, r²SCAN can put the wrong valley lowest, as it does in Ge.", "Only estimates put some other structures of this formula higher, so one may still be lower. They rest partly on stored DFT results in ABINIT's r²SCAN and our DFT code's r²SCAN, shifted by a fit to the scale of our DFT code's r²SCAN, and partly on a structure that a learned potential relaxed, and DFT didn't. The nearest are in space groups C2/c, P2_1/c and Pm-3m, and are estimated to lie about 25, 25 and 75 meV per atom higher.", "The relaxed crystal is itself among the listed phases, one from the Materials Project, and the Materials Project or the COD lists a sample in its space group.", "No moments survive from a start with parallel spins.", "The band gap is indirect, from a point near k = (0, 0, 0.95) to the zone-boundary point k = (0.5, 0.5, 0). The least direct gap lies at a point near k = (0, 0, 0.96). Here k is in the reciprocal axes of the conventional cell.", "Spin–orbit coupling changes the gap by at most a third, and on average narrows the direct gaps by under a third of the least one, so the bands are taken not to be inverted by it. Its band edges weren't searched for again with spin–orbit coupling, so its gap with that may be too wide."]}, "run_times": {"relaxation_and_ground_state": ["The learned potential PET-MAD, first guess at the structure, which DFT may not use (32 atoms): 10 s on 4 vCPUs (Intel Xeon).", "Our DFT code, r²SCAN single point, 2 runs (32 atoms): 13 s (16 k-points, spin-polarised) and 14 s (75 k-points) on 16 vCPUs (AMD EPYC).", "Our DFT code, r²SCAN single point (32 atoms, 16 k-points): 25 s on 4 vCPUs (AMD EPYC).", "Our DFT code, r²SCAN relaxation (32 atoms, 3×3×3 k-mesh, 5 steps): 18 s on 16 vCPUs (AMD EPYC).", "Our DFT code, r²SCAN single point with band energies, 4 runs (32 atoms, 3×3×3 k-mesh): from 15 s (bands at 9 k-points) to 30 s (bands at 37 k-points) on 16 vCPUs (AMD EPYC), summing to 84 s.", "Our DFT code, r²SCAN+SOC single point with band energies (32 atoms, 16 k-points, bands at 7 k-points): 29 s on 16 vCPUs (AMD EPYC).", "Together these used 44 vCPU-minutes."]}}